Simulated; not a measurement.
{"series": "Guests put into the same voids of amorphous Ru₅₀Ti₅₀, in which only the guest changes", "guest": "Pd", "host": "amorphous Ru₅₀Ti₅₀", "what": "One extra Pd atom, put in turn into each cell's roomiest void and the roomiest that lies 4.5 Å or more from that, and the lowest way that was found out of the place in which it comes to rest. That can be the site of a host atom, which it has pushed away. These are single hops, often uphill or with neighbours moving too, and not a path across the film.", "method": "Plane-wave PAW DFT in our DFT code, in neutral cells at the host's own lattice, with a Gaussian smearing of 0.1 eV and no vibrational terms. r²SCAN relaxed the atoms to about 0.025 eV/Å, and ran climbing-image elastic bands to 0.06, at the one k-point (¼, ¼, ¼) and without the program's default test that a top has only one unstable direction. Its energies are single points with a search for lower electronic states, on a shifted 2×2×2 mesh, with a smooth cutoff centred on 510 eV, and are extrapolated to no smearing. PBEsol and RPBE have the same structures, scaled to the host's volume in that functional, with no relaxation or search of their own, so a very low barrier can come out negative. They start from r²SCAN's state, or for a foreign guest from V to Ni afresh, with a moment on it.", "search": "The learned potential PET-MAD-S 1.6 let the guest fall, up to six times, to any lower state that it found within 2 Å or behind a barrier under 0.3 eV. It then pulled it in up to 16 directions until it rested in a well 2 Å or more away, and relaxed up to six of those paths. r²SCAN ran up to four of the lowest. From r²SCAN's start, another learned potential then made bands to up to 32 points around the guest, and r²SCAN ran up to three of the lowest. Where r²SCAN met a lower start, both searches proposed again from there, for up to six rounds in all. r²SCAN's lowest band from the last start that moves the guest 1.8 Å or more is given, with any that ends in a well preferred. In 2 of the voids a like guest's result pointed to a much lower path or site, so its path, or its whole structure with this guest in its place, was tried too, with more rounds from any lower start. ", "definitions": "The solution energy is the cell's with the guest, less the host's and that of an atom of the guest's element. Where the host relaxed to a lower state once the guest was taken out, that state is the reference (host_settled_by_eV). The barrier is the path's top over its start, and the top over the element is the sum of those two. Any settling of the glass along the path counts in its top and end. An element's reference is its crystal, relaxed in each functional: face-centred cubic Pd (μB an atom: 0.4 in r²SCAN, 0.2 in PBEsol, 0.4 in RPBE, though the real metal is no magnet). A rate is (kT/h) exp(−barrier/kT), with that prefactor assumed, for a guest that is already at the start. It ignores the hop back, and so is no rate of diffusion. Neighbours lie within 0.45 Å of the sum of the two covalent radii. Charges and volumes are Bader's, and are null where the program warned of unstable basins at or beside the guest, and for Be, whose charges proved erratic. Moments are Hirshfeld's, and in a host that is otherwise no magnet a small one on the cell alone may be an artefact. atoms_near lists those within 3.6 Å of the guest, by their x, y and z from it in Å. band is at the one k-point, and gives each image's distance of the guest from its start in Å, and its energy in eV. Of the other bands, an unfinished one was usually stopped as too high, so its top is no saddle, and one to no well ends under 0.05 eV below its top. band's_warnings are the program's own codes. estimated_change_at_a_relaxed_volume_eV comes from the pressures and the bulk modulus, and isn't included in any value.", "lab_check": "This missed its check. In 16 scored cases in glasses of metals alone, the main method's mean barrier was on average 48% from the measured activation energy of diffusion (Hahn et al., 1987; Dörner and Mehrer, 1991; Sharma et al., 1994; Faupel et al., 2003; Rigoni et al., 2024), and too low in all, where our mark was 20%. So these single hops' barriers and rates shouldn't be taken for those of long-range diffusion. Changes between guests in one glass were off by a mean of 0.18 eV, or 65% of their measured size, and 8 of the 8 over 0.3 eV had the right sign. Ag's mean barrier in CuZr was 32% over a doubtful measurement that we had set aside beforehand. No solution energy was checked.", "known_errors": "Sites differ, so in nitrides and carbides a case's mean solution energy has a standard error of about 0.24 eV (34% of its typical size), and its mean barrier one of 0.23 eV (18%). In other hosts those are 0.16 eV (26%) and 0.18 eV (16%). A missed path leaves a barrier too high, and a missed site leaves a solution energy too high and usually its barrier too low. A settling of the glass that no run exposed counts as binding, and leaves a solution energy too low. The later rounds of the search lowered the first round's top by over 0.1 eV in 161 of 791 voids. In 5% of hops the motion across the top is chiefly the host's, so the barrier of the guest's own step may differ. In 15 cases, a search twice as hard from another seed moved 90 solution energies by a mean of 0.24 eV (31% of their mean size): 22 down and 14 up by over 0.1 eV, and at worst by 2.0. It moved 88 barriers by a mean of 0.29 eV (22% of their mean size): 22 down and 24 up by over 0.1 eV, and at worst by 2.5. It moved those 15 cases' mean barriers by a mean of 0.16 eV (12% of their mean size). Going from the one k-point to the mesh moved 1309 barriers of voids and vacancies by a mean of 0.05 eV (5% of their mean size), and a 3×3×3 mesh then moved 16 voids' barriers by a mean of 0.02 eV (1% of their mean size). VASP's r²SCAN, on the same structures, differed from 23 barriers by a mean of 0.005 eV (0.5% of their mean size). The test of a top's order left 13 voids' barriers unchanged, 12 of them in metallic glasses. Three more, in trial cells of nitrides, gave no comparison, as the repeat found a lower start. No larger cell was tried.", "the_host": {"cells": "3 periodic cells with no surface, chosen from four or five for a low energy and no strong Bragg peak, though so small a cell can be partly ordered or demixed. Learned potentials quenched them from the melt (NEP89, under 1 GPa, at about 100 K/ps; PET-MAD-S 1.6 at about 100 and 2000 K/ps). The learned PET-MAD-S 1.6 annealed each briefly and kept whichever of 510 or more local disturbances, swaps of unlike atoms among them, lowered it, and r²SCAN relaxed it to about zero stress. Such a glass can still settle further, and a deposited film can be more porous, less pure or crystalline.", "atoms_in_a_cell": {"Ru": 50, "Ti": 50}, "in_r²SCAN_without_spin": {"density_g_cm3": 8.17, "one_cell's_rough_bulk_modulus_GPa": 200, "states_at_the_Fermi_level_per_eV_and_atom": 0.7, "mean_Bader_charges_e": {"Ru": -1.29, "Ti": 1.29}}}, "over_the_voids": {"solution_energy_eV": {"count": 5, "r²SCAN's_range": [-1.07, 1.13], "r²SCAN's_standard_error": 0.41, "methods'_agreement_beyond_0.05_eV": {"on_each_member's_sign": {"agree": 4, "disagree": 0, "too_close_to_tell": 1}, "on_each_pair's_order": {"agree": 10, "disagree": 0}}}, "barrier_eV": {"count": 5, "r²SCAN's_range": [0.52, 1.72], "r²SCAN's_standard_error": 0.21, "methods'_agreement_beyond_0.05_eV": {"on_each_member's_sign": {"agree": 5, "disagree": 0}, "on_each_pair's_order": {"agree": 9, "disagree": 0, "too_close_to_tell": 1}}}, "top_over_the_element_eV": {"count": 5, "r²SCAN's_range": [0.45, 1.65], "r²SCAN's_standard_error": 0.21, "methods'_agreement_beyond_0.05_eV": {"on_each_member's_sign": {"agree": 5, "disagree": 0}, "on_each_pair's_order": {"agree": 9, "disagree": 0, "too_close_to_tell": 1}}}}, "voids": [{"cell": 1, "solution_energy_eV": {"PBEsol": 0.03, "RPBE": 0.11}, "barrier_eV": {"PBEsol": 1.13, "RPBE": 0.97}, "top_over_the_element_eV": {"PBEsol": 1.16, "RPBE": 1.08}, "end_over_start_eV": {"PBEsol": 0.86, "RPBE": 0.74}, "log10_of_the_hop's_rate_per_s": {"100 °C": {"r²SCAN": 0.1, "PBEsol": -2.4, "RPBE": -0.2, "spread": 2.5}, "400 °C": {"r²SCAN": 6.0, "PBEsol": 4.7, "RPBE": 5.9, "spread": 1.3}}, "in_r²SCAN": {"start's_distance_from_the_void_Å": 0.4, "at_the_start": {"neighbours": {"Ru": {"count": 6, "shortest_Å": 2.6, "mean_Å": 2.77}, "Ti": {"count": 6, "shortest_Å": 2.36, "mean_Å": 2.79}}, "charge_e": -0.93, "volume_Å³": 17.1, "moment_μB": 0.0}, "host_atoms_displaced_over_1_Å_at_the_start": {}, "rise_in_the_cell's_pressure_on_insertion_GPa": 1.91, "estimated_change_at_a_relaxed_volume_eV": {"solution_energy": -0.08, "barrier": -0.02}, "at_the_top": {"neighbours": {"Ru": {"count": 3, "shortest_Å": 2.57, "mean_Å": 2.72}, "Ti": {"count": 6, "shortest_Å": 2.33, "mean_Å": 2.73}}, "charge_e": -1.05, "volume_Å³": 19.2, "moment_μB": 0.0, "atoms_near": "Ti -0.40 -1.87 1.32; Ti 0.41 2.28 -0.86; Ru -0.37 -0.43 -2.51; Ti -2.28 1.21 -0.05; Ti 1.72 0.73 1.78; Ru 1.46 -2.25 -0.72; Ru -0.36 2.22 1.71; Ti 2.05 -0.17 -2.16; Ti -1.35 0.19 3.16; Ru -1.00 -3.04 -1.28; Ru -3.00 -1.41 -1.06; Ru 3.45 -0.47 0.02"}, "moving_most_across_the_top": "the guest", "at_the_end": {"neighbours": {"Ru": {"count": 6, "shortest_Å": 2.55, "mean_Å": 2.9}, "Ti": {"count": 5, "shortest_Å": 2.33, "mean_Å": 2.71}}, "charge_e": -0.98, "volume_Å³": 19.0, "moment_μB": 0.0}, "jump_Å": 2.05, "neighbours_left_behind": 6, "other_atoms_that_moved_over_1_Å": [], "band": [[0.0, 0.0], [0.1, 0.05], [0.3, 0.24], [0.5, 0.38], [0.8, 0.56], [1.0, 0.75], [1.4, 0.93], [1.7, 0.81], [2.0, 0.74]], "other_bands'_tops_eV": ["0.93", "1.16", "1.17", "1.21 (unfinished)", "1.54 (unfinished)"], "moved_with_spin": false, "rise_in_the_cell's_pressure_from_start_to_top_GPa": 0.25}}, {"cell": 1, "took_the_site_of_a_host_atom": "Ti", "solution_energy_eV": {"r²SCAN": 1.13, "PBEsol": 1.04, "RPBE": 1.09}, "barrier_eV": {"r²SCAN": 0.52, "PBEsol": 0.49, "RPBE": 0.39}, "top_over_the_element_eV": {"r²SCAN": 1.65, "PBEsol": 1.53, "RPBE": 1.47}, "end_over_start_eV": {"r²SCAN": 0.13, "PBEsol": 0.07, "RPBE": 0.01}, "log10_of_the_hop's_rate_per_s": {"100 °C": {"r²SCAN": 5.8, "PBEsol": 6.3, "RPBE": 7.7, "spread": 1.9}, "400 °C": {"r²SCAN": 9.2, "PBEsol": 9.5, "RPBE": 10.3, "spread": 1.1}}, "in_r²SCAN": {"start's_distance_from_the_void_Å": 1.9, "at_the_start": {"neighbours": {"Ru": {"count": 5, "shortest_Å": 2.63, "mean_Å": 2.91}, "Ti": {"count": 7, "shortest_Å": 2.55, "mean_Å": 2.74}}, "charge_e": -1.14, "volume_Å³": 19.5, "moment_μB": 0.0, "atoms_near": "Ti -1.30 -1.32 -1.75; Ti 0.69 -2.05 1.35; Ti 1.48 2.05 0.66; Ru -1.07 2.37 0.39; Ti 2.55 -0.44 -0.75; Ru -1.73 -2.17 0.61; Ti -2.49 0.44 1.41; Ti -0.03 0.42 2.89; Ti -0.21 1.49 -2.52; Ru 2.29 -0.29 1.92; Ru -2.45 0.69 -1.60; Ru 1.18 -1.33 -2.53"}, "host_atoms_displaced_over_1_Å_at_the_start": {"Ti": 1}, "rise_in_the_cell's_pressure_on_insertion_GPa": 2.1, "estimated_change_at_a_relaxed_volume_eV": {"solution_energy": -0.1, "barrier": -0.03}, "at_the_top": {"neighbours": {"Ru": {"count": 4, "shortest_Å": 2.77, "mean_Å": 2.8}, "Ti": {"count": 6, "shortest_Å": 2.38, "mean_Å": 2.67}}, "charge_e": -1.08, "volume_Å³": 18.5, "moment_μB": 0.0, "atoms_near": "Ti -2.17 -0.94 -0.25; Ti 0.53 1.90 1.35; Ti 1.85 -1.46 -0.47; Ru 1.75 1.79 -1.19; Ti -1.32 1.23 -2.11; Ru -0.22 -1.61 -2.26; Ru 1.31 -0.82 2.32; Ru -2.07 1.76 0.86; Ti -0.30 -2.60 1.53; Ti -1.11 -0.12 2.83; Ru 3.27 0.44 0.57; Ru -0.36 3.34 -0.95; Ti 1.11 0.19 -3.42"}, "moving_most_across_the_top": "Ru, 4.0 Å from the guest", "at_the_end": {"neighbours": {"Ru": {"count": 5, "shortest_Å": 2.55, "mean_Å": 2.84}, "Ti": {"count": 7, "shortest_Å": 2.36, "mean_Å": 2.85}}, "charge_e": -1.05, "volume_Å³": 19.1, "moment_μB": 0.0}, "jump_Å": 2.74, "neighbours_left_behind": 6, "other_atoms_that_moved_over_1_Å": ["Ti 2.1", "Ti 1.9", "Ru 1.3"], "band": [[0.0, 0.0], [0.1, 0.05], [0.4, 0.31], [0.8, 0.49], [1.1, 0.51], [1.2, 0.55], [1.4, 0.45], [1.8, 0.31], [2.1, 0.32], [2.4, 0.23], [2.7, 0.19]], "other_bands'_tops_eV": ["0.60", "0.61", "0.61", "0.61", "0.67 (unfinished)"], "moved_with_spin": false, "rise_in_the_cell's_pressure_from_start_to_top_GPa": 0.3}}, {"cell": 2, "solution_energy_eV": {"r²SCAN": -1.07, "PBEsol": -1.35, "RPBE": -1.15}, "barrier_eV": {"r²SCAN": 1.72, "PBEsol": 1.96, "RPBE": 1.69}, "top_over_the_element_eV": {"r²SCAN": 0.65, "PBEsol": 0.61, "RPBE": 0.54}, "end_over_start_eV": {"r²SCAN": 0.84, "PBEsol": 0.98, "RPBE": 0.83}, "log10_of_the_hop's_rate_per_s": {"100 °C": {"r²SCAN": -10.4, "PBEsol": -13.6, "RPBE": -9.9, "spread": 3.7}, "400 °C": {"r²SCAN": 0.3, "PBEsol": -1.5, "RPBE": 0.5, "spread": 2.0}}, "in_r²SCAN": {"start's_distance_from_the_void_Å": 1.0, "at_the_start": {"neighbours": {"Ru": {"count": 6, "shortest_Å": 2.61, "mean_Å": 2.76}, "Ti": {"count": 6, "shortest_Å": 2.47, "mean_Å": 2.92}}, "charge_e": -1.0, "volume_Å³": 19.3, "moment_μB": 0.0, "atoms_near": "Ti 0.44 -2.16 -1.11; Ti -1.25 -0.43 2.16; Ru -1.88 1.71 0.62; Ru 1.49 0.29 -2.20; Ru 2.20 1.55 -0.06; Ru 0.85 1.38 2.32; Ru -1.04 -0.58 -2.60; Ru -0.40 2.23 -1.78; Ti 1.49 -1.53 1.98; Ti -2.77 -1.10 -0.18; Ti 0.27 3.11 0.55; Ti 3.32 -0.80 -0.28"}, "host_atoms_displaced_over_1_Å_at_the_start": {"Ru": 1}, "rise_in_the_cell's_pressure_on_insertion_GPa": 1.49, "estimated_change_at_a_relaxed_volume_eV": {"solution_energy": -0.05, "barrier": -0.06}, "at_the_top": {"neighbours": {"Ru": {"count": 4, "shortest_Å": 2.67, "mean_Å": 3.0}, "Ti": {"count": 5, "shortest_Å": 2.39, "mean_Å": 2.73}}, "charge_e": -0.94, "volume_Å³": 21.1, "moment_μB": 0.0}, "moving_most_across_the_top": "the guest", "at_the_end": {"neighbours": {"Ru": {"count": 5, "shortest_Å": 2.77, "mean_Å": 2.88}, "Ti": {"count": 6, "shortest_Å": 2.42, "mean_Å": 2.65}}, "charge_e": -1.15, "volume_Å³": 19.6, "moment_μB": 0.0}, "jump_Å": 2.82, "neighbours_left_behind": 8, "other_atoms_that_moved_over_1_Å": ["Ti 1.1"], "band": [[0.0, 0.0], [0.0, 0.16], [0.1, 0.18], [0.5, 0.58], [1.6, 1.7], [2.3, 1.17], [2.6, 0.97], [2.8, 0.74], [2.8, 0.63], [2.8, 0.73], [2.8, 0.76]], "band's_warnings": ["neb_end_point"], "other_bands'_tops_eV": ["1.70", "1.75", "1.75", "1.01 (to no well)"], "moved_with_spin": false, "rise_in_the_cell's_pressure_from_start_to_top_GPa": 0.71}}, {"cell": 2, "no_barrier": "The cell has largely crystallised around this guest, so this place gives no value."}, {"cell": 3, "took_the_site_of_a_host_atom": "Ti", "solution_energy_eV": {"r²SCAN": -1.01, "PBEsol": -1.19}, "barrier_eV": {"r²SCAN": 1.46, "PBEsol": 1.53, "RPBE": 1.31}, "top_over_the_element_eV": {"r²SCAN": 0.45, "PBEsol": 0.34, "RPBE": 0.36}, "end_over_start_eV": {"r²SCAN": 0.41, "PBEsol": 0.59, "RPBE": 0.41}, "log10_of_the_hop's_rate_per_s": {"100 °C": {"r²SCAN": -6.8, "PBEsol": -7.7, "RPBE": -4.7, "spread": 3.0}, "400 °C": {"r²SCAN": 2.2, "PBEsol": 1.7, "RPBE": 3.4, "spread": 1.7}}, "in_r²SCAN": {"start's_distance_from_the_void_Å": 1.5, "at_the_start": {"neighbours": {"Ru": {"count": 4, "shortest_Å": 2.56, "mean_Å": 2.87}, "Ti": {"count": 8, "shortest_Å": 2.48, "mean_Å": 2.9}}, "charge_e": -1.16, "volume_Å³": 20.8, "moment_μB": 0.0}, "host_atoms_displaced_over_1_Å_at_the_start": {"Ru": 2, "Ti": 4}, "rise_in_the_cell's_pressure_on_insertion_GPa": 0.98, "estimated_change_at_a_relaxed_volume_eV": {"solution_energy": -0.02, "barrier": -0.06}, "at_the_top": {"neighbours": {"Ru": {"count": 3, "shortest_Å": 2.67, "mean_Å": 2.91}, "Ti": {"count": 7, "shortest_Å": 2.48, "mean_Å": 2.8}}, "charge_e": -1.14, "volume_Å³": 21.2, "moment_μB": 0.0, "atoms_near": "Ti 2.04 0.63 -1.26; Ti -1.80 -0.75 -1.71; Ru -1.42 0.46 2.22; Ti -1.56 2.11 -0.56; Ti 1.00 -0.39 2.59; Ti 1.49 -2.29 -0.70; Ti -2.04 -1.86 0.96; Ru 0.02 1.28 -2.64; Ru 2.98 -0.56 0.69; Ti 0.01 2.87 1.68; Ru 1.36 3.06 -0.64; Ru -0.59 -3.34 -1.00; Ru 0.10 -1.75 -3.13"}, "moving_most_across_the_top": "the guest", "at_the_end": {"neighbours": {"Ru": {"count": 4, "shortest_Å": 2.54, "mean_Å": 2.85}, "Ti": {"count": 7, "shortest_Å": 2.5, "mean_Å": 2.71}}, "charge_e": -1.35, "volume_Å³": 20.1, "moment_μB": 0.0}, "jump_Å": 2.53, "neighbours_left_behind": 7, "other_atoms_that_moved_over_1_Å": ["Ru 2.2", "Ti 1.5", "Ti 1.0"], "band": [[0.0, 0.0], [0.0, 0.15], [0.2, 0.8], [0.3, 1.39], [0.1, 1.52], [0.3, 1.52], [0.8, 1.55], [1.5, 1.29], [1.9, 0.99], [2.4, 0.59], [2.5, 0.39]], "other_bands'_tops_eV": ["1.81", "2.00", "2.00 (unfinished)", "2.02 (unfinished)", "2.24 (unfinished)"], "proposed_paths_that_gave_no_band": 1, "moved_with_spin": false, "rise_in_the_cell's_pressure_from_start_to_top_GPa": 0.94}}, {"cell": 3, "solution_energy_eV": {"r²SCAN": -0.17, "PBEsol": -0.36, "RPBE": -0.21}, "barrier_eV": {"r²SCAN": 1.33, "PBEsol": 1.35, "RPBE": 1.26}, "top_over_the_element_eV": {"r²SCAN": 1.16, "PBEsol": 0.99, "RPBE": 1.05}, "end_over_start_eV": {"r²SCAN": 0.83, "PBEsol": 0.9, "RPBE": 0.79}, "log10_of_the_hop's_rate_per_s": {"100 °C": {"r²SCAN": -5.1, "PBEsol": -5.4, "RPBE": -4.2, "spread": 1.2}, "400 °C": {"r²SCAN": 3.2, "PBEsol": 3.0, "RPBE": 3.7, "spread": 0.7}}, "host_settled_by_eV": {"r²SCAN": 0.29}, "in_r²SCAN": {"start's_distance_from_the_void_Å": 1.1, "at_the_start": {"neighbours": {"Ru": {"count": 6, "shortest_Å": 2.68, "mean_Å": 2.84}, "Ti": {"count": 6, "shortest_Å": 2.48, "mean_Å": 2.7}}, "charge_e": -0.99, "volume_Å³": 18.1, "moment_μB": 0.0}, "host_atoms_displaced_over_1_Å_at_the_start": {"Ti": 1}, "rise_in_the_cell's_pressure_on_insertion_GPa": 1.48, "estimated_change_at_a_relaxed_volume_eV": {"solution_energy": -0.04, "barrier": -0.03}, "at_the_top": {"neighbours": {"Ru": {"count": 5, "shortest_Å": 2.59, "mean_Å": 2.74}, "Ti": {"count": 5, "shortest_Å": 2.38, "mean_Å": 2.66}}, "charge_e": -1.04, "volume_Å³": 18.4, "moment_μB": 0.0}, "moving_most_across_the_top": "the guest", "at_the_end": {"neighbours": {"Ru": {"count": 6, "shortest_Å": 2.56, "mean_Å": 2.83}, "Ti": {"count": 5, "shortest_Å": 2.44, "mean_Å": 2.65}}, "charge_e": -0.98, "volume_Å³": 18.1, "moment_μB": 0.0}, "jump_Å": 2.58, "neighbours_left_behind": 7, "other_atoms_that_moved_over_1_Å": ["Ti 2.0", "Ru 1.2"], "band": [[0.0, 0.0], [0.5, 0.14], [1.3, 0.41], [1.7, 0.69], [2.1, 0.97], [2.4, 1.26], [2.6, 1.28], [2.3, 1.2], [2.5, 1.38], [2.7, 1.23], [2.6, 0.79]], "other_bands'_tops_eV": ["1.38", "1.38", "1.38", "0.76 (to no well)", "1.29 (to no well)"], "moved_with_spin": false, "rise_in_the_cell's_pressure_from_start_to_top_GPa": 0.39}}], "run_times": ["a search for paths on the learned potential PET-MAD-S 1.6 (101 atoms): 2,324 s on 16 vCPUs (Intel Xeon).", "r²SCAN relaxations and elastic bands in our DFT code, for a guest in a void, 18 runs (101 atoms): 19 to 181 s each on one H100.", "searches for saddles and their ends with a learned potential, and not DFT, 10 runs (101 atoms): 31 to 228 s each on one shared H100.", "searches for lower electronic states, and single points in r²SCAN, PBEsol and RPBE, in our DFT code, 9 runs (100 to 101 atoms): 36 to 120 s each on one H100.", "r²SCAN relaxation of an element's crystal in our DFT code (1 atoms): 9 s on 8 vCPUs (AMD EPYC).", "PBEsol relaxation of an element's crystal in our DFT code (1 atoms): 9 s on 8 vCPUs (AMD EPYC).", "RPBE relaxation of an element's crystal in our DFT code (1 atoms): 8 s on 8 vCPUs (AMD EPYC).", "searches for lower electronic states, and single points in r²SCAN, PBEsol and RPBE, in our DFT code, 2 runs (100 atoms): 41 to 43 s each on one H200."]}